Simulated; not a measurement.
{"formula": "Mg2FeNi5B2", "space_group": "P4/mbm", "property": "plasma frequency and Fermi velocity", "method": {"name": "r²SCAN", "program": "The DFT code and BoltzTraP2 26.3.1", "known_error": "In our tests on 28 metals, its plasma frequencies missed the measured ones by 13% in the median and were mostly too high, most of all in the magnets Fe and FeSn, at 1.7 and 2.6 times the measured."}, "notes": ["BoltzTraP2 interpolated the bands from 651 irreducible k-points. The sums over the Fermi surface are at 300 K, without spin–orbit coupling. The plasma frequency is Drude's, unscreened. All electrons are taken to have one mean free path λ, which isn't calculated. Correlations that make electrons heavier are left out.", "These are the figures of the magnetic order that is given, and can change much with that order.", "The remaining notes are on the crystal's structure and ground state.", "r²SCAN puts the magnetic metals Cr, Fe and Co too low in energy beside many of their compounds, so one that has been made can seem unstable, most of all where that element is among its competing phases.", "r²SCAN can give a metal moments that are too large, or that the real one lacks, and can choose the wrong order."], "values": {"plasma_frequency_eV": 4.11, "rms_fermi_velocity_1e5_m_per_s": 3.77, "resistivity_times_mean_free_path_1e-16_ohm_m2": 12.5, "lowest_plasma_frequency_eV": 3.28, "highest_plasma_frequency_eV": 5.41, "resistivity_times_mean_free_path_along_best_axis_1e-16_ohm_m2": 8.0, "resistivity_times_mean_free_path_along_worst_axis_1e-16_ohm_m2": 17.4, "spin_polarisation_of_current_percent": 20}, "structure": {"cell": {"a": 8.685, "c": 2.871}, "sites": [["Mg", "4g", 0.1774, 0.6774, 0], ["Fe", "2a", 0, 0, 0], ["Ni", "2c", 0, 0.5, 0.5], ["Ni", "8j", 0.0684, 0.2227, 0.5], ["B", "4g", 0.3788, 0.8788, 0]], "relaxed_in": "r²SCAN", "starting_structure": "a calculated one from the Alexandria database"}, "ground_state": {"method": "r²SCAN", "program": "dft", "energy_above_hull_meV_per_atom": 45, "magnetic_order": "ferromagnetic"}, "notes_on_the_results": {"notes": ["The plasma frequency is 3.28 eV in the ab plane and 5.41 along c, with a root mean square of 4.11.", "The resistivity times λ is 17.4 × 10⁻¹⁶ Ω m² in the ab plane and 8.00 along c, with a harmonic mean of 12.5.", "The mean plasma frequency is 3.19 eV for the majority spin and 2.60 eV for the minority spin, which add in squares. In these sums the two spins have 0.19 and 0.30 states per eV and atom, with root-mean-square velocities of 4.69 and 3.04 × 10⁵ m/s. With one relaxation time, the current's spin polarisation is 20%, in favour of the majority spin."]}, "run_times": {"this_property": ["r²SCAN single point with band energies, 12 runs (20 atoms, 384 k-points, spin-polarised): from 37 s (bands at 160 k-points) to 2.1 min (bands at 255 k-points) on 16 vCPUs, summing to 14 min.", "BoltzTraP2, band interpolation and Boltzmann transport, 4 runs (20 atoms): from 6 s (20 bands, 50 irreducible k-points) to 9 s (22 bands, 651 irreducible k-points) on 4 vCPUs (AMD EPYC), summing to 32 s.", "Together these used 3.8 vCPU-hours."]}}